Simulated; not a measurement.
{"formula": "Na3Gd(CO3)3", "space_group": "Ama2", "property": "band gap and magnetic moments under pressure", "method": {"name": "r²SCAN, from cells of slightly less and more volume with the shape and atoms relaxed, at 0 K", "program": "dft", "known_error": "In our tests of r²SCAN on nine mostly stiff crystals without moments, the gap's dE/d ln V was on average 1.0 eV from the measured one and its dE/dP 7 meV per GPa, though a soft crystal's error per GPa can be many times that, and those tests say nothing of a magnet's slopes."}, "notes": ["The remaining notes are on the crystal's structure and ground state.", "The gap in r²SCAN is typically 20 to 30% too narrow, by our tests.", "r²SCAN can choose the wrong magnetic order, or give one to a crystal that really has none."], "caution": "The crystal's structure or ground state is in some doubt; see the notes after the results.", "structure": {"cell": {"a": 9.917, "b": 10.948, "c": 7.088}, "sites": [["Na", "4a", 0, 0, 0], ["Na", "4b", 0.25, 0.0181, 0.3167], ["Na", "4b", 0.25, 0.2955, 0.4301], ["Gd", "4b", 0.25, 0.2279, 0.9291], ["C", "4b", 0.25, 0.0122, 0.702], ["C", "8c", 0.0013, 0.2947, 0.7563], ["O", "4b", 0.25, 0.0097, 0.8864], ["O", "4b", 0.25, 0.1169, 0.6215], ["O", "4b", 0.25, 0.4128, 0.108], ["O", "8c", 0.0119, 0.1935, 0.8447], ["O", "8c", 0.1093, 0.3589, 0.7303], ["O", "8c", 0.1134, 0.1662, 0.1982]], "relaxed_in": "r²SCAN", "starting_structure": "a measured one from the Crystallography Open Database"}, "values": {"gap_slope_with_pressure_meV_per_GPa": 72.0, "gap_slope_with_log_volume_eV": -4.79, "least_direct_gap_slope_with_log_volume_eV": null, "log_moment_slope_with_log_volume": 0.01, "hydrostatic_bulk_modulus_GPa": 66.6}, "ground_state": {"method": "r²SCAN", "program": "dft", "energy_above_hull_meV_per_atom": 0, "band_gap_eV": 4.44, "magnetic_order": "ferromagnetic", "kind_of_order_is_decided_in_this_method": false}, "notes_on_the_results": {"notes": ["With 2% less and more volume (steps of 0.02 in ln V), and the shape and atoms relaxed, in the same magnetic order, the pressure changes by +1.39 and −1.27 GPa, which is a bulk modulus of 66.6 GPa. Each 1% of volume changes a by 0.20%, b by 0.24% and c by 0.56%.", "The r²SCAN gap changes by +95 meV when squeezed and by −97 meV when stretched, so dE/d ln V is −4.79 eV and dE/dP is 72.0 meV per GPa.", "The least direct gap is given no slope, since the cell folds the bands of a smaller one.", "The integral of the spin density's size, which is 0.44 μB per atom, changes by −0.02% when squeezed and by +0.02% when stretched, so d ln m/d ln V is 0.01. The net moment doesn't change.", "The remaining notes are on the crystal's structure and ground state.", "The magnetic order is undecided, since the lowest states are too close to rank with confidence.", "The gap depends on the order: in r²SCAN and on the same k-points, another state, with opposed spins and no net moment, has a gap that is 0.06 eV wider."]}, "run_times": {"this_property": ["r²SCAN relaxation in a fixed cell, 6 runs (32 atoms, 108 k-points, spin-polarised): from 48 s (2 steps) to 1.8 min (6 steps) on 16 vCPUs (AMD EPYC), summing to 8.1 min.", "r²SCAN single point with band energies, 3 runs (32 atoms, 108 k-points, bands at 23 k-points, spin-polarised): 36 to 42 s each on 16 vCPUs (AMD EPYC), summing to 1.9 min.", "Together these used 2.7 vCPU-hours."]}}